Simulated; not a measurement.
{"formula": "NaBr", "space_group": "Fm-3m", "property": "sound speeds, the Debye temperature, and rough estimates of the thermal conductivity", "method": {"name": "Christoffel's equation for sound, starting from the crystal as relaxed in OFR2", "program": "VASP 6.6.1", "run_in": "OFR2", "by_quantity": ["Debye temperature, longitudinal speed of sound, transverse speed of sound: OFR2, from the elastic constants"], "in_general": "The elastic constants, from strained cells in the ground state's own method, give the speeds and the Debye temperature. Cahill's model gives the conductivity of a glass, and Slack's formula a rough one for the crystal, with no scattering calculated and the anharmonicity guessed from Poisson's ratio. In our test on 51 measured crystals, with r²SCAN's elastic constants, Slack's was typically off by a factor of 2.6, either way. The ground state's own program gives the stresses. Our own scripts fit the elastic constants to them, and apply the published formulas."}, "values": {"longitudinal_sound_speed_of_a_polycrystal_in_km/s": 3.6, "shear_sound_speed_of_a_polycrystal_in_km/s": 2.06, "Debye_mean_of_the_sound_speeds_in_km/s": 2.27, "highest_sound_speed_in_any_direction_in_km/s": 3.97, "lowest_sound_speed_in_any_direction_in_km/s": 1.8, "acoustic_impedance_of_a_polycrystal_in_MRayl": 12.2, "Debye_temperature_from_the_elastic_constants_in_K": 230, "least_lattice_thermal_conductivity_at_300_K_by_Cahill's_model_in_W/(m_K)": 0.48, "lattice_thermal_conductivity_at_300_K_by_Slack's_formula_in_W/(m_K)": 5.3}, "structure": {"cell": {"a": 5.864}, "sites": [["Na", "4a", 0, 0, 0], ["Br", "4b", 0.5, 0.5, 0.5]], "relaxed_in": "OFR2", "starting_structure": "a measured one from the Crystallography Open Database"}, "notes_on_the_results": {"notes": ["Sound, from the elastic constants by VASP's OFR2: in a polycrystal 3.60 km/s lengthwise and 2.06 in shear, from a bulk modulus of 24.7 GPa, a shear modulus of 14.4 GPa and a density of 3.39 g/cm³. Its acoustic impedance is 12.2 MRayl.", "The three waves' speeds in km/s are 3.97, 1.80 and 1.80 along a. Over all directions they range from 1.80 to 3.97.", "Debye temperature: 230 K, from a mean speed of 2.27 km/s, which is over the single crystal's directions and weights the slowest waves most.", "Cahill's model gives 0.48 W/(m K) at 300 K for the conductivity that its lattice would have as a glass, which is roughly the least that it could have.", "Slack's formula gives 5.3 W/(m K) at 300 K, for 2 atoms in the primitive cell and a Grüneisen parameter of 1.53, which is only guessed from Poisson's ratio, 0.26. No scattering of phonons was calculated."]}, "run_times": {"this_calculation": ["The learned potential PET-OMat, finite-difference Hessian to precondition DFT's relaxation, 2 runs (2 atoms): 1 s each on 4 vCPUs (AMD EPYC).", "VASP, OFR2 relaxation in a fixed cell for the elastic constants, 2 runs (2 atoms, 7×7×7 k-mesh, 1 step): 61 to 71 s each on 4 vCPUs (AMD EPYC).", "Together these used 8.9 vCPU-minutes."]}}